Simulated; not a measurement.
{"formula": "PtInBi", "space_group": "F-43m", "property": "plasma frequency and Fermi velocity", "method": {"name": "r²SCAN", "program": "The DFT code and BoltzTraP2 26.3.1", "known_error": "In our tests on 28 metals, its plasma frequencies missed the measured ones by 13% in the median and were mostly too high, most of all in the magnets Fe and FeSn, at 1.7 and 2.6 times the measured."}, "notes": ["BoltzTraP2 interpolated the bands from 104 irreducible k-points. The sums over the Fermi surface are at 300 K, without spin–orbit coupling. The plasma frequency is Drude's, unscreened. All electrons are taken to have one mean free path λ, which isn't calculated. Correlations that make electrons heavier are left out."], "structure": {"cell": {"a": 6.62}, "sites": [["Pt", "4a", 0, 0, 0], ["In", "4c", 0.25, 0.25, 0.25], ["Bi", "4d", 0.75, 0.75, 0.75]], "relaxed_in": "r²SCAN", "starting_structure": "a calculated one from the Alexandria database"}, "values": {"plasma_frequency_eV": 5.88, "rms_fermi_velocity_1e5_m_per_s": 9.63, "resistivity_times_mean_free_path_1e-16_ohm_m2": 14.0}, "ground_state": {"method": "r²SCAN", "program": "dft", "energy_above_hull_meV_per_atom": 84, "magnetic_order": "none"}, "notes_on_the_results": {"notes": ["On their own k-mesh, these sums have 0.34 states per eV and atom at the Fermi level."]}, "run_times": {"this_property": ["r²SCAN single point with band energies, 3 runs (3 atoms, 9×9×9 k-mesh): from 8 s (bands at 104 k-points) to 14 s (bands at 320 k-points) on 4 vCPUs (AMD EPYC), summing to 31 s.", "BoltzTraP2, band interpolation and Boltzmann transport, 2 runs (3 atoms, 3 bands): 10 s (45 irreducible k-points) and 10 s (104 irreducible k-points) on 4 vCPUs (AMD EPYC).", "Together these used 3.4 vCPU-minutes."]}}